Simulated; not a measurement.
{"material": "amorphous SiO₂/largely crystalline HfO₂ with an oxide layer of 50% Pm and 50% Sm, at 10.9×10¹⁴ cations/cm²", "family": "thinner and thicker dipole layers between amorphous silica and largely crystalline hafnia", "design": {"dopant": "Pm", "codopant": "Sm", "share": 50, "cations": 12}, "added_cations_1e14_per_cm2": {"Pm": 5.44, "Sm": 5.44}, "method": "Learned potentials made this structure. NEP89 quenched the two films, and PET-MAD relaxed them, and then, with every mass set to 25 u, melted the middle of the stack at 5000 K, held it at 3200 K for 4.5 ps, cooled it to 1400 K in 9 ps and then to 100 K, and relaxed it. r²SCAN in our DFT code at 500 eV (PAW, Γ point, dipole correction) then relaxed it for up to 12 steps, towards 0.12 eV/Å. Atoms tagged 0 stayed where the potentials put them, and those tagged 2 moved as one body. The undoped stacks' and crystalline oxides' values were calculated beforehand in our DFT code, with the same PAW files. A threshold shift is the vacuum step of a blank, which is the same stack with a layer of HfO₂, less this stack's. The learned potential is poor for open 4f shells, so it melted La in place of Pm, and only the DFT relaxation tells the two apart. There Pm is trivalent, with its 4f electrons held in the core, so their levels are left out of the gap. The learned potential is poor for open 4f shells, so it melted Y in place of Sm, and only the DFT relaxation tells the two apart. There Sm is trivalent, with its 4f electrons held in the core, so their levels are left out of the gap. The blank's layer has as many cations as this one. What HSE06 adds to the blank is taken from a blank with eight. No cell was tested for whether bonds still join the silica to the hafnia.", "check_against_measurements": "At this dose the method failed its check. With La, Al and Y, mean shifts from the blank were 0.37 V off, where predicting no shift gives 0.29, though the three came out in the measured order. From the stack with no layer, which wasn't the check's zero, they were 0.20 V off. The measured values were interpolated or scaled from other doses, and the other elements and quantities are unchecked at this one. No measured shift was compared for Pm. No measured shift was compared for Sm.", "limits": "There is no silicon channel, gate metal or fixed charge, and the layer was put at the interface by hand. The potentials have no explicit long-range electrostatics. PET-MAD's energies favour large dipoles more than r²SCAN's do, so it probably exaggerates differences between layers. The slab's free faces can set its gap. The melt's height is fixed by an assumed volume for each oxide, which the added thickness mostly repeats.", "note": "This is one small glass. Its step scatters from glass to glass by 0.6 to 1.2 V, depending on the layer, so only the mean of many is a prediction. A state's shares are as our DFT code divides it among the atoms, and another division would give other shares.", "caution": "Some of these results are doubtful; see the notes after them.", "zero_of_the_shifts": "The blank only adds HfO₂ to HfO₂, which should shift nothing, yet its vacuum step lies 0.41 ± 0.05 V from that of the stack with no layer, for an unknown cause. So the zero of these shifts is unsure by about that much, and those from the blank were mostly more negative than the measured ones.", "threshold_shift_of_all_cells_V": {"mean": -0.766, "standard_error": 0.071, "cells": 128, "mean_from_the_stack_with_no_layer": -0.356}, "r2SCAN": {"vacuum_step_hafnia_less_silica_eV": -0.847, "slab_gap_eV": 4.395, "highest_filled_state_shares": {"O": 0.95, "Si": 0.0, "Hf": 0.03, "Pm": 0.01, "Sm": 0.01}, "lowest_empty_state_shares": {"O": 0.6, "Si": 0.14, "Hf": 0.1, "Pm": 0.09, "Sm": 0.07}, "threshold_shift_V": 0.147, "largest_force_left_eV_per_angstrom": 0.241, "dopants": {"Pm": {"effective_coordination_number": 5.18, "oxygen_bond_angstrom": 2.368, "share_of_its_oxygens_on_Si": 0.29, "share_of_its_oxygens_on_Hf": 0.54}, "Sm": {"effective_coordination_number": 5.79, "oxygen_bond_angstrom": 2.35, "share_of_its_oxygens_on_Si": 0.5, "share_of_its_oxygens_on_Hf": 0.36}}, "Si_O_Si_bridges": 42, "oxygens_on_one_Si": 12, "O_O_bonds": 0}, "structure_from_the_learned_potentials": {"cell_angstrom": [10.5, 10.5, 31.0], "elements": "O O O O O O Si Si O Si Si O Si Si O O O Si O O O O O Si O Si O O O O O O Si O O Si Si Si O Si O O O O Si O O O Si O O Si Si Si O Si O O O Si O Si O O O Si O O O Si O O O Hf O Hf O O Hf O O O O O Hf Hf O O O O O O Hf O Hf O O O O Hf O O O O O O Hf Hf Hf Hf O O Hf O O O Hf Hf O O O Hf O O O Hf Hf Hf O Hf O O O Hf Hf O O Hf O O O O O Hf Pm Pm Sm Pm O O O O O Pm Pm O O Sm O O O Sm Sm O O O O O Sm O Sm Pm O O", "tags": "010010110101110000001111100001100101110110010101000011100010001111111111211221122212122212112112111122211112121122222122212122222121121112112111111111111111111111111111111111", "positions_angstrom": [[6.141, 8.973, 7.431], [8.719, 6.782, 15.876], [9.391, 1.949, 9.191], [10.166, 5.298, 6.385], [0.969, 7.796, 10.032], [6.963, 2.756, 8.544], [8.338, 3.158, 9.254], [1.49, 8.226, 11.524], [1.742, 6.793, 5.613], [4.462, 8.785, 10.63], [8.683, 5.002, 6.991], [8.831, 0.12, 11.254], [6.094, 4.68, 13.771], [9.634, 9.822, 12.437], [5.403, 3.307, 6.586], [3.148, 7.397, 7.79], [1.824, 9.548, 8.114], [3.17, 6.574, 6.385], [3.683, 3.306, 8.564], [4.172, 9.455, 9.181], [5.202, 7.382, 10.318], [9.048, 8.499, 13.095], [9.734, 4.953, 11.599], [3.211, 3.668, 10.127], [3.074, 8.531, 11.425], [0.199, 6.823, 6.136], [8.494, 9.266, 6.707], [4.538, 7.1, 5.657], [6.724, 8.22, 5.136], [3.557, 2.566, 11.232], [2.074, 9.309, 15.306], [7.877, 6.436, 6.77], [0.592, 8.653, 8.701], [1.564, 4.005, 10.251], [10.077, 9.801, 9.185], [9.027, 0.389, 9.674], [0.676, 3.957, 11.62], [5.357, 7.322, 15.159], [7.638, 0.006, 8.946], [8.056, 4.722, 11.472], [6.144, 5.853, 14.911], [3.407, 5.007, 6.637], [8.854, 4.558, 8.565], [0.169, 2.437, 12.01], [5.357, 8.448, 6.074], [7.593, 4.832, 13.038], [4.016, 9.436, 6.416], [6.041, 3.16, 14.385], [8.147, 7.855, 5.925], [7.968, 3.675, 6.306], [6.979, 1.038, 6.598], [7.304, 10.127, 7.419], [2.702, 0.174, 14.838], [5.377, 5.816, 10.025], [5.32, 8.253, 13.823], [4.506, 4.257, 7.553], [0.11, 7.644, 7.537], [5.345, 5.358, 8.466], [3.871, 6.893, 15.614], [3.329, 9.028, 7.865], [9.567, 7.525, 5.158], [6.842, 2.643, 6.934], [7.989, 3.256, 10.836], [0.675, 9.58, 11.942], [5.343, 9.694, 11.651], [5.383, 9.82, 13.289], [4.041, 5.041, 10.535], [3.981, 0.131, 13.745], [6.901, 5.548, 10.664], [0.26, 1.817, 13.521], [1.63, 4.304, 12.87], [1.772, 1.301, 13.906], [10.34, 3.653, 25.862], [3.202, 9.167, 20.588], [10.463, 4.933, 17.908], [10.338, 10.343, 24.337], [5.089, 9.225, 24.049], [6.842, 5.324, 22.186], [5.033, 6.77, 21.831], [5.088, 6.503, 23.85], [5.089, 3.974, 24.04], [6.837, 3.654, 25.859], [10.301, 0.161, 22.169], [8.588, 9.228, 24.044], [5.004, 1.636, 21.63], [6.838, 5.092, 24.33], [10.341, 6.459, 25.802], [10.336, 1.21, 25.814], [3.328, 5.809, 18.359], [1.588, 9.224, 24.045], [10.32, 5.774, 22.221], [3.376, 5.282, 22.11], [1.588, 7.751, 25.434], [3.136, 2.589, 21.4], [3.403, 4.337, 19.796], [8.589, 3.978, 24.048], [5.033, 8.195, 20.317], [5.066, 0.191, 20.268], [3.226, 3.928, 15.162], [8.073, 1.771, 17.956], [5.096, 1.252, 23.853], [8.588, 6.506, 23.847], [3.336, 8.899, 25.864], [6.94, 0.109, 22.199], [7.146, 8.541, 18.685], [1.913, 0.292, 20.066], [6.73, 4.252, 20.419], [1.588, 2.504, 25.438], [8.518, 6.69, 21.735], [5.088, 7.752, 25.437], [8.553, 5.49, 20.1], [10.315, 2.549, 21.243], [10.341, 5.09, 24.331], [3.339, 6.457, 25.806], [1.593, 6.501, 23.848], [10.337, 8.901, 25.861], [3.338, 10.338, 24.336], [6.878, 9.28, 20.532], [6.838, 6.46, 25.805], [6.839, 8.902, 25.862], [8.59, 1.258, 23.853], [1.566, 1.392, 21.733], [1.59, 3.971, 24.044], [8.863, 8.42, 20.852], [3.34, 3.651, 25.861], [3.34, 5.089, 24.331], [8.588, 7.756, 25.432], [5.09, 2.506, 25.435], [3.341, 1.209, 25.805], [8.572, 1.385, 21.727], [1.585, 1.251, 23.856], [1.46, 7.964, 20.394], [3.063, 3.104, 18.201], [6.839, 10.344, 24.338], [10.151, 3.894, 19.614], [6.928, 2.652, 21.74], [3.298, 0.101, 22.221], [8.589, 2.505, 25.439], [10.23, 2.301, 18.328], [5.145, 5.588, 20.202], [6.843, 1.211, 25.813], [1.457, 4.802, 20.304], [3.196, 1.176, 16.012], [1.683, 6.399, 21.691], [10.35, 9.623, 19.59], [1.244, 3.554, 16.458], [8.191, 8.742, 16.761], [1.776, 7.538, 17.036], [6.036, 1.699, 17.638], [8.231, 0.502, 19.874], [3.283, 7.798, 22.09], [8.404, 0.432, 16.475], [6.067, 8.06, 16.374], [9.802, 6.466, 13.902], [5.086, 3.739, 16.736], [1.303, 7.096, 12.652], [6.296, 5.276, 17.925], [2.781, 5.867, 13.911], [4.714, 4.827, 12.995], [6.597, 0.176, 13.866], [9.714, 0.541, 13.576], [7.92, 1.69, 14.751], [8.356, 5.24, 17.312], [8.116, 3.288, 19.319], [1.112, 5.926, 15.352], [6.776, 7.835, 22.001], [10.26, 8.583, 17.625], [10.121, 2.772, 14.649], [3.736, 2.691, 13.341], [5.124, 3.038, 20.016], [5.137, 7.194, 18.327], [3.931, 0.812, 18.187], [7.964, 3.224, 16.495], [3.376, 8.94, 18.465]]}, "structure_after_r2SCAN": {"cell_angstrom": [10.5, 10.5, 31.0], "elements": "O O O O O O Si Si O Si Si O Si Si O O O Si O O O O O Si O Si O O O O O O Si O O Si Si Si O Si O O O O Si O O O Si O O Si Si Si O Si O O O Si O Si O O O Si O O O Si O O O Hf O Hf O O Hf O O O O O Hf Hf O O O O O O Hf O Hf O O O O Hf O O O O O O Hf Hf Hf Hf O O Hf O O O Hf Hf O O O Hf O O O Hf Hf Hf O Hf O O O Hf Hf O O Hf O O O O O Hf Pm Pm Sm Pm O O O O O Pm Pm O O Sm O O O Sm Sm O O O O O Sm O Sm Pm O O", "tags": "010010110101110000001111100001100101110110010101000011100010001111111111211221122212122212112112111122211112121122222122212122222121121112112111111111111111111111111111111111", "positions_angstrom": [[6.141, 8.973, 7.431], [8.852, 7.481, 15.593], [9.391, 1.949, 9.191], [10.166, 5.298, 6.385], [1.005, 7.854, 10.042], [6.963, 2.756, 8.544], [8.342, 3.159, 9.256], [1.484, 8.423, 11.498], [1.742, 6.793, 5.613], [4.489, 8.832, 10.646], [8.683, 5.002, 6.991], [8.828, 0.295, 11.234], [6.104, 4.886, 13.711], [9.666, 10.037, 12.399], [5.403, 3.307, 6.586], [3.148, 7.397, 7.79], [1.824, 9.548, 8.114], [3.17, 6.574, 6.385], [3.683, 3.306, 8.564], [4.172, 9.455, 9.181], [5.185, 7.406, 10.339], [9.039, 8.693, 12.937], [9.736, 5.095, 11.554], [3.185, 3.7, 10.11], [3.096, 8.605, 11.464], [0.199, 6.823, 6.136], [8.494, 9.266, 6.707], [4.538, 7.1, 5.657], [6.724, 8.22, 5.136], [3.5, 2.616, 11.23], [2.025, 9.454, 15.251], [7.877, 6.436, 6.77], [0.592, 8.653, 8.701], [1.546, 4.09, 10.198], [10.077, 9.801, 9.185], [9.033, 0.405, 9.649], [0.703, 4.124, 11.596], [5.521, 7.433, 15.126], [7.638, 0.006, 8.946], [8.086, 4.798, 11.427], [6.34, 5.983, 14.912], [3.407, 5.007, 6.637], [8.854, 4.558, 8.565], [0.179, 2.633, 12.051], [5.357, 8.448, 6.074], [7.626, 4.85, 13.012], [4.016, 9.436, 6.416], [5.861, 3.399, 14.336], [8.147, 7.855, 5.925], [7.968, 3.675, 6.306], [6.979, 1.038, 6.598], [7.304, 10.127, 7.419], [2.738, 0.269, 14.74], [5.36, 5.843, 10.025], [5.477, 8.37, 13.816], [4.506, 4.257, 7.553], [0.11, 7.644, 7.537], [5.345, 5.358, 8.466], [4.065, 7.046, 15.674], [3.329, 9.028, 7.865], [9.567, 7.525, 5.158], [6.842, 2.643, 6.934], [8.017, 3.312, 10.84], [0.704, 9.809, 11.86], [5.419, 9.743, 11.624], [5.448, 9.94, 13.26], [4.028, 5.064, 10.517], [3.98, 0.102, 13.642], [6.901, 5.592, 10.645], [0.294, 1.984, 13.549], [1.688, 4.545, 12.79], [1.778, 1.363, 13.812], [9.965, 4.456, 25.581], [2.857, 9.918, 20.325], [10.212, 5.788, 17.754], [9.964, 11.147, 24.055], [4.714, 10.029, 23.768], [6.465, 6.094, 21.871], [4.676, 7.541, 21.569], [4.713, 7.307, 23.569], [4.714, 4.777, 23.759], [6.462, 4.458, 25.578], [9.936, 0.943, 21.866], [8.214, 10.032, 23.763], [4.648, 2.356, 21.393], [6.464, 5.896, 24.049], [9.966, 7.263, 25.521], [9.962, 2.014, 25.532], [2.803, 6.474, 18.172], [1.213, 10.027, 23.764], [9.939, 6.501, 21.912], [3.014, 6.051, 21.879], [1.213, 8.555, 25.152], [2.763, 3.354, 21.136], [3.055, 4.983, 19.61], [8.215, 4.782, 23.766], [4.699, 8.948, 20.08], [4.689, 0.913, 19.999], [3.07, 4.303, 15.141], [7.839, 2.522, 17.866], [4.722, 2.056, 23.571], [8.214, 7.309, 23.566], [2.961, 9.703, 25.583], [6.563, 0.916, 21.897], [6.812, 9.425, 18.394], [1.55, 1.032, 19.785], [6.339, 4.971, 20.13], [1.214, 3.308, 25.157], [8.135, 7.403, 21.451], [4.713, 8.556, 25.155], [8.176, 6.206, 19.739], [10.03, 3.376, 21.1], [9.966, 5.894, 24.049], [2.964, 7.26, 25.524], [1.218, 7.304, 23.566], [9.962, 9.704, 25.58], [2.964, 11.141, 24.054], [6.551, 10.037, 20.278], [6.463, 7.264, 25.524], [6.464, 9.705, 25.581], [8.215, 2.062, 23.572], [1.183, 2.152, 21.465], [1.216, 4.775, 23.762], [8.518, 9.105, 20.591], [2.965, 4.454, 25.58], [2.965, 5.893, 24.05], [8.213, 8.559, 25.151], [4.715, 3.31, 25.154], [2.966, 2.012, 25.524], [8.176, 2.297, 21.391], [1.21, 2.055, 23.574], [1.09, 8.698, 20.134], [2.804, 3.7, 17.97], [6.464, 11.147, 24.056], [9.824, 4.747, 19.493], [6.453, 3.435, 21.617], [2.941, 0.866, 21.952], [8.214, 3.309, 25.158], [9.974, 3.204, 18.167], [4.688, 6.316, 19.967], [6.468, 2.014, 25.532], [1.134, 5.515, 20.127], [3.335, 1.363, 15.773], [1.329, 7.156, 21.439], [10.021, 10.33, 19.504], [1.007, 4.238, 16.47], [8.077, 9.467, 16.459], [1.271, 7.988, 17.026], [5.814, 2.341, 17.511], [7.993, 1.174, 19.654], [2.917, 8.558, 21.822], [8.361, 1.196, 16.478], [6.302, 8.024, 16.373], [9.761, 6.754, 13.754], [4.916, 4.231, 16.611], [1.175, 7.343, 12.631], [6.002, 5.627, 18.003], [2.775, 6.266, 13.885], [4.77, 5.258, 12.959], [6.624, 0.319, 13.912], [9.716, 0.73, 13.573], [7.879, 2.185, 14.61], [8.031, 6.096, 17.088], [7.892, 3.725, 19.579], [0.984, 6.311, 15.281], [6.433, 8.59, 21.749], [9.981, 9.229, 17.581], [10.242, 2.993, 14.679], [3.616, 2.919, 13.411], [4.77, 3.726, 19.779], [4.704, 7.816, 18.09], [3.655, 1.459, 17.993], [7.779, 3.929, 16.373], [3.023, 9.625, 18.223]]}, "notes_on_the_results": {"known_limit": "Where our DFT code holds a lanthanide's 4f shell in the core, it uses pslibrary's PAW files with an added f projector. That projector was set by agreement with VASP, so a repeat in VASP isn't wholly independent. "}, "run_times": ["melt and quench of 2 cells with the learned potential PET-MAD, 64 runs (174 atoms): 3,325 to 5,804 s each on 4 vCPUs (AMD EPYC, Intel Xeon).", "r²SCAN relaxation in our DFT code, 128 runs (174 atoms): 193 to 1,130 s each on 16 vCPUs (AMD EPYC, Intel Xeon).", "HSE06 single point in our DFT code, 4 runs (174 atoms): 570 to 1,102 s each on 16 vCPUs (AMD EPYC, Intel Xeon)."]}